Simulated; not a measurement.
{"formula": "CsNaSnO3", "space_group": "Cmcm", "property": "refractive index and optical absorption", "method": {"name": "r²SCAN by independent particles, moved to HSE06's gap, without excitons, local fields, phonons or spin–orbit coupling", "program": "dft", "known_error": "In our tests on 54 crystals with direct gaps over 1.2 eV, it missed the refractive index measured below the gap by 3% on average, while Abbe numbers were about a quarter too high, and absorption near the edge was often only half the measured."}, "notes": ["The onsets share the error of HSE06's gap. In our tests on 31 oxides and halides of Zn, Cd, Ga, In, Ge, Sn or Sb, HSE06's gap was nearly always narrower than the measured one, by 0.55 eV on average.", "The remaining notes are on the crystal's structure and ground state.", "The gap in r²SCAN is typically 20 to 30% too narrow, by our tests."], "caution": "Some of these results are doubtful; see the notes after them.", "values": {"refractive_index_at_long_wavelengths": 1.78, "electronic_permittivity": 3.18, "refractive_index_at_589_nm": 1.82, "refractive_index_at_589_nm_by_polarisation": {"along a": 1.8, "along b": 1.8, "along c": 1.85}, "birefringence_at_long_wavelengths": 0.046, "birefringence_at_589_nm": 0.051, "abbe_number": 32, "onset_of_direct_absorption_at_1_per_μm_eV": 3.86, "onset_above_band_gap_eV": 0.33, "onset_of_direct_absorption_at_10_per_μm_eV": 4.99, "direct_absorption_at_589_nm_per_μm": 0, "efficiency_of_an_ideal_solar_cell_0.5_μm_thick_by_direct_absorption_percent": 0.4}, "structure": {"cell": {"a": 6.118, "b": 11.572, "c": 5.837}, "sites": [["Cs", "4c", 0, 0.2311, 0.25], ["Na", "4c", 0, 0.9217, 0.25], ["Sn", "4c", 0, 0.5541, 0.25], ["O", "4c", 0, 0.7212, 0.25], ["O", "8e", 0.2811, 0, 0]], "relaxed_in": "r²SCAN", "starting_structure": "a calculated one from the Open Quantum Materials Database"}, "ground_state": {"method": "r²SCAN", "program": "dft", "energy_above_hull_meV_per_atom": 48, "magnetic_order": "none"}, "notes_on_the_results": {"notes": ["Every transition is moved up by 0.99 eV, which makes the least direct gap 3.54 eV, as in HSE06. That is also its band gap, to within 0.02 eV.", "The transition across r²SCAN's least direct gap, at Γ, is forbidden or nearly so: its Kane energy 2|p|²/m is under 0.01 eV. The first transition at that point whose mean Kane energy is 1 eV or more lies 0.97 eV higher.", "Direct absorption that is under 1 per μm, but can still matter in a thick piece, begins at the least direct gap of 3.54 eV.", "Some polarisation reaches 1 per μm at 3.67 eV, and at 4.48 eV all of them do, a spread of 0.82 eV. By axis, it is first reached at 3.88 eV along a, 4.48 eV along b and 3.67 eV along c.", "Up to 11 eV, the mean ε₂, smoothed by 0.1 eV, has peaks of 1.7 at 5.9 eV and 3.3 at 9.8 eV.", "Spin–orbit coupling, which is left out, narrows the least direct gap by 0.06 eV, and may move the onsets by as much.", "The remaining notes are on the crystal's structure and ground state.", "The crystal's relaxation began in space group C2/c with 12 atoms in the primitive cell, and ended within 0.03 Å of the higher symmetry of space group Cmcm."]}, "run_times": {"this_property": ["HSE06 single point with band energies (12 atoms, 48 k-points, bands at 3 k-points): 24 s on 16 vCPUs (Intel Xeon).", "r²SCAN single point with independent-particle optics (12 atoms, 90 k-points, 92 bands, k·p interpolation between the k-points): 1.8 min on 4 vCPUs (Intel Xeon).", "r²SCAN single point with independent-particle optics (12 atoms, 90 k-points, 1 k-point for the optics, 21 empty bands): 26 s on 4 vCPUs (Intel Xeon).", "Together these used 15 vCPU-minutes."]}}